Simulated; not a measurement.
{"formula": "Mo8P5", "space_group": "Pm", "property": "surface energy and work function", "of": {"face": "(1 0 0)", "terminations": ["P, with Mo at 0.10 Å beneath it as cut", "P, with 2 Mo at 0.87 Å beneath it as cut"]}, "method": {"name": "r²SCAN on a slab", "program": "dft", "known_error": "In our r²SCAN tests, work functions were 0.2 eV too low on average and up to 0.7 (37 faces of 16 crystals), and five elements' mean surface energies within 21% of measurement; compounds' are untested."}, "notes": ["The surface stress is rough: in our test on one face of a metal, it went from 0.8 to 1.9 N/m with the mesh and the thickness.", "The cut parts a slightly buckled plane of atoms, and a face that ends in the whole plane can have very different values.", "The cut breaks 26.5 Mo–Mo (3.05 to 3.17 Å) and 23.2 Mo–P (2.38 to 2.95 Å) bonds per nm², for the two new faces together.", "The slab's two sides differ, so its energy and stress are their means, and any pair of numbers is in the order of the terminations.", "The slab is bare and stoichiometric. A learned potential (PET-OMat) chose its cut and starting positions, from which r²SCAN relaxed it, with its middle held. A reconstruction may have been missed, and no other thickness was tried."], "values": {"mean_surface_energy_J_per_m2": 2.11, "work_function_eV": [4.48, 4.98], "mean_tensile_surface_stress_averaged_over_directions_N_per_m": 1.8, "outer_atoms_move_out_from_slab_middle_A": [{"P": -0.01}, {"P": 0.29}]}, "structure": {"cell": {"a": 6.537, "b": 3.204, "c": 9.412, "beta": 109.51}, "sites": [["Mo", "1a", 0, 0, 0], ["Mo", "1a", 0.008, 0, 0.3215], ["Mo", "1a", 0.2142, 0, 0.7545], ["Mo", "1a", 0.4451, 0, 0.5316], ["Mo", "1a", 0.568, 0, 0.0589], ["Mo", "1b", 0.3394, 0.5, 0.2499], ["Mo", "1b", 0.6071, 0.5, 0.8029], ["Mo", "1b", 0.8177, 0.5, 0.5324], ["P", "1a", 0.6337, 0, 0.3262], ["P", "1a", 0.8337, 0, 0.733], ["P", "1b", 0.187, 0.5, 0.5397], ["P", "1b", 0.2727, 0.5, 0.9595], ["P", "1b", 0.8628, 0.5, 0.127]], "relaxed_in": "r²SCAN", "starting_structure": "a measured one from the Crystallography Open Database", "slab": {"atoms": 26, "thickness_A": 12.3, "surface_cell": {"a": 3.2, "b": 9.41, "gamma": 90.0}}}, "ground_state": {"method": "r²SCAN", "program": "dft", "energy_above_hull_meV_per_atom": 31, "magnetic_order": "none"}, "notes_on_the_results": {"notes": ["Another cut of this face gives 2.04 J/m², as the mean of its two sides."]}, "run_times": {"this_property": ["The learned potential PET-OMat, first guess at the structure, which DFT may not use (13 atoms): 11 s on 4 vCPUs (AMD EPYC).", "The learned potential PET-OMat, screening and relaxations of candidate slabs, 3 runs (at most 112 atoms): from 51 s (1 face) to 3.5 min (12 faces) on 16 vCPUs (Intel Xeon), summing to 5.2 min.", "r²SCAN relaxation in a fixed cell, 5 runs (cell with vacuum): from 48 s (26 atoms, 48 k-points, 8 steps) to 2.1 min (52 atoms, 24 k-points, 10 steps) on 16 vCPUs (AMD EPYC), summing to 7.0 min.", "r²SCAN single point, 9 runs: from 28 s (13 atoms, 1,122 k-points) to 1.7 min (26 atoms, 153 k-points, cell with vacuum) on 16 vCPUs, summing to 8.0 min.", "Together these used 5.4 vCPU-hours.", "These runs were for 5 cuts of its faces together."]}}